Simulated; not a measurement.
{"formula": "ScPSe3S", "space_group": "P-1", "property": "electric field gradients and quadrupole couplings", "method": {"name": "r²SCAN+rVV10", "program": "dft", "known_error": "In our tests on 74 crystals, 83 quadrupole couplings of various elements lay typically 10% from the measured ones, and within 25% four times in five, though small ones can be far off."}, "notes": ["The gradients are for atoms at rest. Vzz is the tensor's principal value of largest size. A coupling is the size of eQVzz/h, for the isotope's tabulated quadrupole moment Q (Stone, IAEA, INDC(NDS)-0833, 2021). A site's number counts its element's sites in the structure's order.", "The remaining notes are on the crystal's structure and ground state.", "The gap in r²SCAN+rVV10 is typically 20 to 30% too narrow, by our tests."], "caution": "The crystal's structure or ground state is in some doubt; see the notes after the results.", "values": {"sites": {"Sc": {"Vzz_1e21_V_per_m2": -1.82, "asymmetry": 0.78, "Vzz_axis": "towards a neighbouring Se", "isotope": "45Sc", "quadrupole_coupling_size_MHz": 9.68, "highest_NQR_line_MHz": 1.94}, "P": {"Vzz_1e21_V_per_m2": -1.24, "asymmetry": 0.32}, "Se1": {"Vzz_1e21_V_per_m2": 40.6, "asymmetry": 0.12}, "Se2": {"Vzz_1e21_V_per_m2": 41.7, "asymmetry": 0.12}, "Se3": {"Vzz_1e21_V_per_m2": 41.0, "asymmetry": 0.17}, "S": {"Vzz_1e21_V_per_m2": 17.5, "asymmetry": 0.11, "isotope": "33S", "quadrupole_coupling_size_MHz": 29.3, "highest_NQR_line_MHz": 14.7}}}, "structure": {"cell": {"a": 6.424, "b": 6.786, "c": 6.842, "alpha": 82.55, "beta": 88.5, "gamma": 81.86}, "sites": [["Sc", "2i", 0.2057, 0.193, 0.0664], ["P", "2i", 0.3141, 0.7735, 0.8087], ["Se", "2i", 0.0792, 0.0462, 0.7369], ["Se", "2i", 0.1104, 0.5446, 0.7695], ["Se", "2i", 0.4046, 0.7761, 0.1189], ["S", "2i", 0.4224, 0.2469, 0.3578]], "relaxed_in": "r²SCAN+rVV10", "starting_structure": "a calculated one from the Open Quantum Materials Database"}, "ground_state": {"method": "r²SCAN+rVV10", "program": "dft", "energy_above_hull_meV_per_atom": 8, "magnetic_order": "none"}, "notes_on_the_results": {"notes": ["The remaining notes are on the crystal's structure and ground state.", "Another structure of this formula, one from OQMD in space group P-1 too but with its atoms arranged differently, lies 6 meV per atom below the crystal."]}, "run_times": {"this_property": ["r²SCAN+rVV10 single point with electric field gradients (12 atoms, 144 k-points): 14 s on 16 vCPUs (AMD EPYC)."]}}